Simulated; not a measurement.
{"formula": "BaRhF5", "space_group": "P2_12_12_1", "property": "relaxed structure and formation energy", "method": {"name": "r²SCAN", "program": "dft", "known_error": "On oxides and halides in our tests, it missed measured formation enthalpies by 0.07 eV per atom and volumes by 1% on average. Its competing phases and elements may have used any of our builds. Put on one zero, their energies agreed within 0.13 meV per atom in nine of ten, but about one magnetic run in fifty ended in another state."}, "notes": ["A learned potential took the relaxation's first steps, and DFT finished it. No distortion of lower symmetry was looked for, except any that an order of spins or orbitals brings, so the crystal may be unstable against one.", "The hull is built from a list of measured and predicted phases of these elements, in the same method. Most of those were relaxed by a learned potential and then loosely by DFT, which in a few left the potential's cell as it was.", "In our tests the cohesive energies of 22 transition metals missed by 0.4 eV per atom on average, and a compound carries its elements' errors in proportion.", "A label such as F1 counts that element's sites, in the structure's order.", "The formation energy is relative to bcc Ba, fcc Rh and F₂ molecules.", "In our tests on compounds of Rh, Ir, Pd, Pt or Au with oxygen or a halogen, the gap in r²SCAN was typically 30 to 50% narrower than HSE06's, which may itself be too wide."], "structure": {"cell": {"a": 4.896, "b": 5.75, "c": 14.093}, "sites": [["Ba", "4a", 0.224, 0.1652, 0.1579], ["Rh", "4a", 0.1703, 0.1502, 0.4161], ["F", "4a", 0.003, 0.3893, 0.5011], ["F", "4a", 0.0197, 0.8918, 0.4906], ["F", "4a", 0.1476, 0.6632, 0.1672], ["F", "4a", 0.1871, 0.0811, 0.8262], ["F", "4a", 0.1964, 0.5934, 0.8333]], "relaxed_in": "r²SCAN", "before_relaxation": {"source": "a guess, made by putting other elements into another crystal's structure, and relaxing or resizing it with learned potentials", "space_group": "P2_12_12_1", "cell": {"a": 4.911, "b": 5.758, "c": 14.019}, "sites": [["Ba", "4a", 0.2151, 0.1611, 0.1586], ["Rh", "4a", 0.173, 0.1464, 0.416], ["F", "4a", 0.0036, 0.3895, 0.4994], ["F", "4a", 0.0197, 0.8885, 0.491], ["F", "4a", 0.1413, 0.6572, 0.1692], ["F", "4a", 0.1815, 0.0857, 0.8266], ["F", "4a", 0.1907, 0.598, 0.8331]]}}, "values": {"formation_energy_eV_per_atom": -2.91, "energy_above_hull_meV_per_atom": 0, "cohesive_energy_eV_per_atom": 4.61, "band_gap_eV": 2.2, "gap_is_direct": false, "least_direct_gap_eV": 2.22, "density_g_per_cm3": 5.61, "volume_Å3_per_atom": 14.17, "magnetic_order": "none", "dimensions_of_bonding": 3, "is_polar": false, "nearest_neighbours_Å": {"Rh–F": 1.95, "Ba–F": 2.69}, "neighbours": {"Ba": "12 F at 2.69 to 3.06 Å [BaF₁₂ cuboctahedron; 1 more F at 3.64 Å]", "Rh": "6 F at 1.95 to 2.02 Å [RhF₆ octahedron, angles 83 to 99°]", "F1": "2 Rh at 2.00 and 2.02 Å (127° apart) and 1 Ba at 2.96 Å", "F2": "1 Rh at 1.96 Å and 2 Ba at 2.69 and 2.74 Å", "F3, F4 and F5": "1 Rh at 1.95 to 1.99 Å and 3 Ba at 2.71 to 3.06 Å"}, "shortest_distances_of_other_pairs_Å": {"Ba–Rh": 3.55, "Rh–Rh": 3.59}, "lowest_mixture_of_other_formulas": [{"formula": "RhF3", "space_group": "R-3c", "share_of_atoms": 0.571, "formation_energy_eV_per_atom": -1.811, "structure_is_from": "the Materials Project"}, {"formula": "BaF2", "space_group": "Fm-3m", "share_of_atoms": 0.429, "formation_energy_eV_per_atom": -4.183, "structure_is_from": "the Materials Project"}], "energy_above_that_mixture_meV_per_atom": -82}, "notes_on_the_results": {"notes": ["Through its 12 F, Ba shares faces with 2 Ba and 3 Rh, edges with 4 Ba and 1 Rh, and corners with 4 Ba and 2 Rh. Through its 6 F, Rh shares faces with 3 Ba, an edge with 1 Ba, and corners with 2 Ba and 2 Rh (Rh–F–Rh 127°).", "Learned potentials relaxed some other structures of this formula and put them higher, and DFT didn't calculate them. The nearest is in space group C2/c, and is estimated to lie about 125 meV per atom higher.", "The relaxed crystal is itself among the listed phases, one built by analogy with a form of BaMnF₅.", "No moments survive from a start with parallel spins.", "The band gap is indirect, from a point near k = (0, 0.3, 0) to Γ. The least direct gap lies at Γ. Here k is in the reciprocal axes of the conventional cell."]}, "run_times": {"relaxation_and_ground_state": ["The learned potential PET-MAD, first guess at the structure, which DFT may not use (28 atoms): 18 s on 4 vCPUs (AMD EPYC).", "r²SCAN single point (28 atoms, 24 k-points, spin-polarised): 39 s on 4 vCPUs (AMD EPYC).", "r²SCAN single point (28 atoms, 100 k-points): 21 s on 16 vCPUs (AMD EPYC).", "r²SCAN relaxation (28 atoms, 24 k-points, 5 steps): 16 s on 16 vCPUs (AMD EPYC).", "r²SCAN single point with band energies (28 atoms, 24 k-points, bands at 47 k-points): 26 s on 16 vCPUs (AMD EPYC).", "r²SCAN single point with band energies (28 atoms, 24 k-points, bands at 11 k-points): 36 s on 4 vCPUs (AMD EPYC).", "Together these used 23 vCPU-minutes."]}}